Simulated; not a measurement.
{"material": "amorphous In₈₂Si₁₈ oxide", "family": "amorphous oxide semiconductors", "design": {"base": "In", "second": "Si", "second_percent": 18, "third": null, "third_percent": 0, "fourth": null, "fourth_percent": 0}, "nominal_atomic_percent": {"In": 31.66, "O": 61.39, "Si": 6.95}, "method": "One cell of this glass, which learned potentials quenched from the melt and DFT then relaxed. One cell's values scatter about the glass's. Springs kept the hot anions from pairing. So fast a quench leaves more disorder than a real glass has, and the composition may really crystallise or unmix. VASP then calculated the cells in r²SCAN+rVV10 at one k-point, without spin. A cell counts as relaxed if no force is over 0.15 eV/Å. A learned potential proposes how the ions follow a strain or a field, and directions in which it slides are pinned. That can leave one cell's modulus a fifth too high. The moduli are Voigt's averages, an upper bound. Neighbours are counted within 1.32 times the cation's usual distance to its three nearest anions, and their means are over the cations. The mean bond length averages each kind of bond's median. The formation energy is from the elements' crystals and molecules, whose runs had their own cutoff and k-meshes, with no correction. The electrons' responses are plain r²SCAN's. ε∞ is from our DFT code, by perturbation theory on a 3×3×3 mesh, with the cells as VASP had relaxed them. The ions' part of κ is VASP's, with Born charges from a finite field at one k-point. The spectrum is VASP's, of independent electrons on a 3×3×3 mesh, with the empty bands raised by HSE06's shift. Tauc's line is fitted where α is 30,000 to 200,000 per cm, and no gap is given where it ends well below the cells' lowest transitions. The index is at 633 nm, from our DFT code's ε∞, with that spectrum's dispersion.", "check_against_measurements": {"summary": "Against measurements on dense films and bulk glasses of oxides and oxynitrides, this method's mean error, and its root-mean-square error in a change, were: density 1% low and 5% (45 cases); Young's modulus 18% low and 21% (29 cases); index 1% high and 3% (34 cases); dielectric constant κ 3% low and 37% (76 cases); Tauc gap 13% low and 23% (31 cases, and 1 with no value). Over amorphous materials of all sorts, they were 1% high and 2% for 50 bond lengths, and 1% high and 13% for 53 coordination numbers. No formation energy or thermal conductivity was compared. Those cases had ε∞ from VASP's finite field at one k-point, so the index and κ with our DFT code's ε∞ haven't been compared with measurements.", "properties": {"density": {"bar": "met", "least_change_taken_as_resolved": "12%"}, "Young's modulus": {"bar": "missed, with an error in a change of 21% (23% among films), against a bar of 11% and 64% for predicting no change", "least_change_taken_as_resolved": "26%"}, "refractive index": {"bar": "missed, with an error in a change of 4.1% among films, against a bar of 3.5% and 19% for predicting no change", "least_change_taken_as_resolved": "7%"}, "dielectric constant κ": {"bar": "missed, with an error in a change of 37% (45% among films), against a bar of 15% and 90% for predicting no change", "least_change_taken_as_resolved": "57%"}, "mean bond length": {"bar": "missed, with an error in a change of 2.7% among films, against a bar of 2% and 22% for predicting no change", "least_change_taken_as_resolved": "4%"}, "mean coordination number": {"bar": "missed, with an error in a change of 13% (15% among films), against a bar of 10% and 69% for predicting no change", "least_change_taken_as_resolved": "17%"}}}, "atoms_in_the_cell": {"In": 32, "O": 62, "Si": 7}, "density_g_per_cm3": 6.12, "mean_coordination": 5.385, "mean_bond_length_angstrom": 2.096, "formation_energy_ev_per_atom": -2.002, "static_dielectric_constant": 16.434, "refractive_index": 2.057, "electronic_dielectric_constant": 4.032, "hse06_gap_between_levels_at_gamma_ev": 2.398, "failures": ["It gave no elastic constants. They came out unstable, which this method's noise can cause."], "structure_from_the_learned_potential": {"cubic_cell_side_angstrom": 10.99, "positions_angstrom": {"In": [[5.882, 9.671, 7.477], [4.972, 8.161, 10.534], [9.273, 9.019, 6.946], [2.465, 8.606, 3.314], [1.231, 6.261, 6.067], [10.876, 10.554, 4.506], [5.212, 2.014, 4.345], [3.935, 6.669, 8.08], [1.374, 3.798, 8.371], [6.831, 6.424, 5.808], [7.58, 10.551, 1.528], [7.351, 0.644, 9.176], [3.707, 4.603, 5.535], [7.743, 0.6, 5.29], [3.161, 3.242, 0.178], [1.926, 0.916, 2.564], [9.474, 5.878, 7.611], [10.18, 4.803, 0.163], [10.644, 1.488, 10.836], [10.859, 3.292, 5.31], [2.602, 1.088, 5.903], [10.489, 9.049, 1.19], [4.967, 2.659, 8.253], [9.618, 1.913, 2.651], [10.514, 1.255, 7.918], [7.449, 7.455, 2.089], [1.724, 5.374, 2.823], [8.847, 5.076, 3.111], [8.015, 7.698, 9.696], [1.535, 9.24, 7.049], [4.892, 5.51, 2.769], [6.347, 5.07, 10.907]], "O": [[1.046, 2.217, 6.784], [6.941, 9.275, 3.129], [9.328, 0.587, 9.415], [9.204, 5.98, 9.645], [3.202, 10.421, 1.887], [6.184, 6.642, 9.605], [0.006, 4.75, 6.954], [9.21, 2.311, 6.617], [0.534, 8.046, 10.728], [9.652, 8.864, 4.892], [2.087, 7.174, 1.64], [10.916, 7.679, 7.277], [3.118, 7.142, 10.161], [8.173, 5.589, 1.129], [3.345, 6.213, 4.008], [2.668, 7.619, 6.645], [0.379, 1.586, 3.889], [10.768, 10.516, 6.738], [9.537, 6.217, 4.861], [2.736, 10.897, 7.699], [6.513, 1.357, 2.694], [1.927, 10.158, 5.108], [9.14, 3.322, 4.094], [2.686, 5.043, 7.479], [7.85, 10.549, 7.022], [1.522, 2.023, 0.873], [4.064, 2.586, 6.373], [5.46, 9.906, 0.641], [5.475, 0.621, 8.322], [1.541, 4.483, 4.797], [5.721, 10.888, 4.923], [4.506, 8.602, 8.51], [5.154, 5.664, 6.711], [4.757, 3.949, 9.901], [4.557, 1.503, 0.881], [5.584, 6.768, 1.221], [3.299, 4.442, 1.784], [8.043, 7.397, 7.401], [6.825, 2.382, 5.732], [6.116, 3.625, 1.365], [7.154, 2.821, 8.313], [10.79, 4.982, 2.212], [3.373, 10.769, 10.278], [0.914, 0.384, 9.449], [6.209, 8.508, 5.637], [10.786, 3.127, 9.427], [4.429, 8.755, 3.668], [6.964, 6.138, 3.701], [9.701, 0.085, 1.248], [0.818, 7.394, 4.24], [3.233, 1.585, 3.998], [9.476, 2.905, 0.883], [8.963, 0.266, 3.766], [1.221, 5.417, 10.624], [9.651, 7.632, 2.615], [7.967, 4.712, 6.604], [7.061, 9.462, 9.284], [7.077, 1.235, 0.239], [2.871, 2.184, 9.178], [0.784, 9.874, 2.682], [5.152, 4.03, 4.163], [8.335, 8.723, 0.618]], "Si": [[7.781, 3.126, 6.834], [10.169, 7.521, 4.149], [5.741, 9.348, 4.285], [1.724, 6.958, 0.033], [4.157, 10.867, 0.698], [2.486, 0.56, 9.181], [6.113, 2.041, 1.27]]}}, "structure_relaxed_by_dft": {"cubic_cell_side_angstrom": 10.968, "positions_angstrom": {"In": [[5.847, 9.676, 7.448], [4.981, 8.197, 10.475], [9.28, 9.016, 6.956], [2.474, 8.553, 3.319], [1.237, 6.247, 6.068], [10.858, 10.511, 4.496], [5.2, 2.012, 4.352], [3.97, 6.628, 8.088], [1.367, 3.795, 8.368], [6.839, 6.408, 5.78], [7.567, 10.529, 1.508], [7.323, 0.654, 9.165], [3.702, 4.61, 5.52], [7.748, 0.633, 5.327], [3.141, 3.255, 0.162], [1.911, 0.893, 2.542], [9.476, 5.878, 7.606], [10.148, 4.764, 0.144], [10.615, 1.465, 10.823], [10.837, 3.286, 5.302], [2.582, 1.083, 5.869], [10.477, 9.002, 1.174], [4.948, 2.69, 8.212], [9.577, 1.896, 2.661], [10.495, 1.238, 7.908], [7.42, 7.441, 2.059], [1.7, 5.355, 2.813], [8.804, 5.048, 3.085], [7.986, 7.69, 9.652], [1.583, 9.209, 7.058], [4.884, 5.494, 2.73], [6.343, 5.066, 10.845]], "O": [[1.041, 2.212, 6.776], [6.957, 9.263, 3.122], [9.305, 0.552, 9.405], [9.183, 5.966, 9.632], [3.179, 10.369, 1.863], [6.147, 6.633, 9.532], [0.01, 4.73, 6.942], [9.175, 2.297, 6.622], [0.523, 8.01, 10.657], [9.608, 8.837, 4.898], [2.037, 7.155, 1.623], [10.917, 7.658, 7.278], [3.132, 7.118, 10.14], [8.142, 5.569, 1.098], [3.333, 6.237, 3.973], [2.695, 7.577, 6.633], [0.384, 1.578, 3.886], [10.779, 10.486, 6.73], [9.47, 6.191, 4.857], [2.752, 10.888, 7.675], [6.527, 1.384, 2.707], [1.936, 10.106, 5.1], [9.108, 3.311, 4.1], [2.704, 5.016, 7.487], [7.844, 10.535, 7.048], [1.521, 2.01, 0.855], [4.035, 2.586, 6.343], [5.48, 9.914, 0.666], [5.455, 0.652, 8.287], [1.546, 4.47, 4.783], [5.732, 10.87, 4.947], [4.452, 8.608, 8.458], [5.171, 5.63, 6.693], [4.739, 3.966, 9.869], [4.542, 1.516, 0.917], [5.564, 6.774, 1.178], [3.275, 4.44, 1.775], [8.045, 7.404, 7.404], [6.788, 2.407, 5.761], [6.079, 3.652, 1.367], [7.142, 2.844, 8.344], [10.744, 4.969, 2.196], [3.407, 10.76, 10.252], [0.927, 0.366, 9.436], [6.23, 8.485, 5.629], [10.748, 3.116, 9.418], [4.44, 8.772, 3.657], [6.934, 6.122, 3.671], [9.689, 0.069, 1.263], [0.787, 7.358, 4.238], [3.242, 1.538, 3.962], [9.436, 2.884, 0.887], [8.949, 0.266, 3.794], [1.231, 5.374, 10.583], [9.608, 7.609, 2.607], [7.961, 4.721, 6.623], [6.968, 9.441, 9.297], [7.054, 1.256, 0.24], [2.863, 2.191, 9.162], [0.78, 9.819, 2.678], [5.125, 4.024, 4.135], [8.325, 8.699, 0.587]], "Si": [[7.761, 3.138, 6.857], [10.117, 7.493, 4.146], [5.764, 9.336, 4.281], [1.723, 6.929, 0.007], [4.161, 10.855, 0.714], [2.501, 0.563, 9.162], [6.101, 2.062, 1.285]]}}, "run_times": ["r²SCAN response to a field in our DFT code, 4 runs (101 atoms): 27 to 35 s each on one H100."]}